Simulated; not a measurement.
{"material": "amorphous As₂₄In₁₆Ge₆Te₅₄", "family": "selector and phase-change alloys", "design": {"base": "Te", "second": "Ge", "second_percent": 6, "third": "As", "third_percent": 24, "fourth": "In", "fourth_percent": 16}, "nominal_atomic_percent": {"As": 24.0, "Ge": 6.0, "In": 16.0, "Te": 54.0}, "method": "One cell of this glass, which learned potentials quenched from the melt and DFT then relaxed. One cell's values scatter about the glass's. The melts were cooled under a load, which was chosen to bring six trial glasses near their measured densities. So fast a quench leaves more disorder than a real glass has, and the composition may really crystallise or unmix. VASP then calculated the cells in r²SCAN+rVV10 at one k-point, without spin. A cell counts as relaxed if no force is over 0.15 eV/Å. A learned potential proposes how the ions follow a strain or a field, and directions in which it slides are pinned. That can leave one cell's modulus a fifth too high. The moduli are Voigt's averages, an upper bound. Neighbours are counted within 0.4 Å of the sum of their covalent radii but not across four-membered rings, and their means are over the atoms. The mean bond length averages each kind of bond's median. The formation energy is from the elements' crystals and molecules, whose runs had their own cutoff and k-meshes, with no correction. The electrons' responses are plain r²SCAN's. The spectrum is of independent electrons on a finer mesh, with the empty bands raised by HSE06's shift. Tauc's line is fitted where α is 100,000 to 400,000 per cm. The index is at 1550 nm, from that spectrum alone. The index leaves out the defects' absorption, below the Tauc gap or under 0.25 eV in r²SCAN. A nearly gapless cell's index can be a fifth from the others'.", "check_against_measurements": {"summary": "Against measurements on chalcogenide films and glasses, this method's mean error, and its root-mean-square error in a change, were: density 3% low and 4% (32 cases, and 1 with no value); Young's modulus 14% low and 20% (32 cases); index 7% high and 11% (18 cases); dielectric constant κ 4% high and 24% (8 cases, and 2 with no value); Tauc gap 22% low and 29% (27 cases). Over amorphous materials of all sorts, they were 1% high and 2% for 50 bond lengths, and 1% high and 13% for 53 coordination numbers. Between like materials the Tauc gap did no better than predicting no change. There were too few cases to judge dielectric constant κ. No formation energy or thermal conductivity was compared.", "properties": {"density": {"bar": "met", "least_change_taken_as_resolved": "10%"}, "Young's modulus": {"bar": "missed, with an error in a change of 20%, against a bar of 13% and 44% for predicting no change", "least_change_taken_as_resolved": "22%"}, "refractive index": {"bar": "missed, with an error in a change of 11%, against a bar of 3.5% and 22% for predicting no change", "least_change_taken_as_resolved": "13%"}, "mean bond length": {"bar": "missed, with an error in a change of 2.7% among films, against a bar of 2% and 22% for predicting no change", "least_change_taken_as_resolved": "4%"}, "mean coordination number": {"bar": "missed, with an error in a change of 13% (15% among films), against a bar of 10% and 69% for predicting no change", "least_change_taken_as_resolved": "17%"}}, "failed": {"Tauc gap, between like materials": "an error in a change of 29%, against a bar of 9% and 24% for predicting no change"}}, "atoms_in_the_cell": {"As": 24, "Ge": 6, "In": 16, "Te": 54}, "density_g_per_cm3": 5.382, "youngs_modulus_gpa": 22.349, "mean_coordination": 2.92, "mean_bond_length_angstrom": 2.73, "formation_energy_ev_per_atom": -0.072, "static_dielectric_constant": 22.123, "refractive_index": 3.808, "tauc_gap_ev": 0.912, "bulk_modulus_gpa": 15.254, "shear_modulus_gpa": 8.898, "electronic_dielectric_constant": 13.098, "hse06_gap_between_levels_at_gamma_ev": 0.899, "failures": [], "structure_from_the_learned_potential": {"cubic_cell_side_angstrom": 14.785, "positions_angstrom": {"As": [[10.09, 8.012, 7.993], [9.888, 3.839, 7.254], [3.31, 11.768, 0.982], [13.141, 10.599, 10.78], [10.468, 12.757, 11.142], [4.097, 10.203, 2.74], [7.043, 6.12, 5.95], [8.822, 11.391, 8.068], [6.132, 8.441, 11.689], [5.683, 4.724, 7.527], [12.088, 5.074, 13.524], [3.738, 12.191, 4.184], [0.998, 11.069, 4.307], [2.452, 14.013, 13.351], [12.64, 8.189, 10.731], [13.117, 14.784, 1.057], [12.55, 13.157, 2.8], [6.4, 9.749, 6.345], [4.38, 6.916, 8.048], [5.535, 7.885, 4.966], [10.667, 12.881, 8.695], [5.974, 8.836, 8.591], [3.264, 7.584, 6.0], [8.053, 13.299, 11.326]], "Ge": [[1.047, 12.007, 1.988], [2.988, 10.493, 13.634], [1.816, 4.258, 7.717], [4.403, 11.199, 6.34], [5.688, 2.338, 3.392], [7.751, 7.183, 8.056]], "In": [[1.239, 5.204, 4.014], [9.803, 1.411, 13.255], [3.063, 2.34, 11.776], [7.428, 13.656, 8.0], [6.895, 9.93, 14.703], [0.487, 13.266, 5.697], [12.664, 9.592, 2.326], [4.096, 4.157, 0.47], [12.107, 6.326, 4.997], [6.2, 1.033, 14.315], [1.246, 0.906, 8.141], [4.715, 0.427, 6.012], [8.701, 3.792, 0.966], [9.26, 7.185, 13.903], [13.343, 2.44, 5.058], [0.588, 7.08, 14.092]], "Te": [[0.811, 14.586, 1.812], [7.789, 0.775, 10.047], [4.623, 13.164, 8.102], [3.159, 6.32, 2.17], [13.934, 2.993, 7.861], [0.742, 0.925, 12.324], [2.329, 6.252, 9.474], [13.799, 4.188, 11.769], [9.984, 10.322, 1.967], [12.864, 13.097, 13.838], [1.715, 11.938, 11.909], [14.674, 6.584, 5.988], [9.534, 11.891, 5.587], [4.668, 14.739, 11.997], [9.554, 10.015, 13.664], [0.385, 4.297, 14.191], [14.578, 3.257, 2.72], [6.425, 7.183, 14.054], [12.645, 14.426, 5.144], [7.323, 5.208, 9.674], [2.428, 9.839, 7.263], [0.31, 13.174, 8.529], [7.957, 1.401, 2.233], [12.856, 8.059, 13.331], [10.131, 5.598, 11.848], [0.708, 7.876, 2.002], [9.973, 13.087, 2.383], [8.5, 9.342, 11.0], [0.22, 8.95, 9.926], [12.385, 10.92, 8.328], [12.462, 6.741, 2.026], [8.304, 13.816, 13.931], [6.694, 10.462, 2.568], [3.438, 4.323, 5.59], [3.877, 1.457, 1.058], [6.14, 4.916, 2.367], [10.823, 3.766, 4.705], [5.4, 10.943, 12.533], [13.346, 10.224, 4.885], [11.198, 1.906, 8.396], [14.235, 10.802, 0.31], [2.029, 0.877, 5.338], [8.735, 14.631, 5.727], [11.411, 5.747, 8.271], [11.368, 2.854, 0.295], [9.542, 6.459, 1.85], [3.452, 2.4, 8.961], [10.105, 8.3, 5.375], [6.8, 2.324, 6.223], [5.885, 13.644, 3.986], [7.592, 3.198, 13.095], [4.188, 4.731, 12.568], [11.744, 0.232, 11.613], [2.953, 7.983, 13.007]]}}, "structure_relaxed_by_dft": {"cubic_cell_side_angstrom": 15.011, "positions_angstrom": {"As": [[10.194, 7.843, 8.123], [10.135, 3.545, 6.873], [3.29, 11.973, 1.025], [13.21, 10.639, 11.077], [10.53, 12.885, 11.512], [4.055, 10.334, 2.717], [7.035, 6.239, 6.018], [8.832, 11.538, 8.267], [6.475, 8.016, 11.556], [5.502, 4.907, 7.448], [12.52, 5.244, 13.691], [3.783, 12.351, 4.169], [0.917, 11.317, 4.351], [2.507, 14.316, 13.642], [13.204, 8.161, 11.06], [13.321, 0.059, 0.932], [12.826, 13.392, 2.683], [6.482, 10.001, 6.387], [4.392, 7.127, 8.074], [5.614, 8.134, 5.009], [10.719, 12.931, 9.011], [6.049, 9.054, 8.617], [3.339, 7.882, 6.026], [8.112, 13.458, 11.651]], "Ge": [[1.0, 12.231, 2.007], [3.069, 10.715, 13.898], [1.754, 4.435, 7.881], [4.429, 11.392, 6.348], [5.768, 2.243, 3.421], [7.754, 7.302, 8.166]], "In": [[1.509, 5.958, 4.156], [9.928, 1.385, 13.606], [2.945, 2.35, 11.739], [7.46, 13.832, 8.18], [6.814, 9.882, 14.706], [0.357, 13.521, 5.713], [12.788, 9.852, 2.409], [3.325, 4.027, 0.182], [12.43, 6.546, 5.078], [6.108, 1.164, 14.058], [1.18, 0.914, 8.058], [4.819, 0.277, 6.03], [9.005, 3.9, 0.985], [9.541, 7.248, 14.115], [13.754, 2.568, 4.891], [0.775, 7.14, 14.749]], "Te": [[0.819, 14.819, 1.563], [7.879, 0.669, 10.28], [4.621, 13.294, 8.168], [3.917, 6.101, 2.067], [14.138, 3.061, 7.756], [0.714, 1.021, 12.722], [2.386, 6.471, 9.562], [14.487, 4.417, 12.143], [10.051, 10.429, 1.989], [12.937, 13.343, 14.0], [1.542, 12.206, 12.39], [14.874, 6.773, 6.335], [9.735, 12.123, 5.865], [4.567, 14.971, 11.973], [9.587, 10.092, 13.844], [0.356, 4.273, 14.926], [0.63, 3.506, 3.032], [6.674, 7.067, 14.041], [12.819, 14.814, 4.95], [7.278, 5.777, 10.261], [2.431, 10.021, 7.29], [0.042, 13.483, 8.525], [8.282, 1.753, 2.611], [13.228, 7.995, 13.722], [10.531, 5.684, 12.025], [0.715, 8.104, 2.407], [10.226, 13.173, 2.426], [8.627, 9.545, 11.153], [0.388, 9.372, 10.416], [12.439, 10.954, 8.61], [12.85, 6.992, 2.176], [8.215, 14.15, 14.23], [6.659, 10.449, 2.395], [3.494, 4.363, 5.783], [4.17, 1.483, 1.052], [6.297, 4.833, 2.695], [11.279, 3.949, 4.472], [5.366, 11.149, 12.717], [13.417, 10.669, 4.961], [11.584, 1.644, 7.915], [14.312, 11.028, 0.329], [2.111, 0.761, 5.299], [8.738, 14.851, 5.893], [11.207, 5.423, 8.398], [11.582, 2.837, 0.323], [9.813, 6.62, 1.841], [3.361, 2.416, 8.978], [10.227, 8.244, 5.54], [6.748, 2.228, 6.531], [6.064, 13.675, 4.071], [7.817, 3.321, 13.352], [4.108, 4.682, 12.629], [11.793, 0.172, 11.842], [3.002, 8.156, 13.448]]}}, "run_times": ["melt and quench on a learned NEP in LAMMPS, and an anneal on PET-MAD-S 1.6, 6 runs (100 atoms): 972 to 1,035 s each on 4 vCPUs (AMD EPYC).", "r²SCAN+rVV10 relaxation in VASP, 6 runs (100 atoms): 629 to 1,709 s each on 16 vCPUs (AMD EPYC, Intel Xeon).", "r²SCAN response to a field in VASP, 3 runs (100 atoms): 1,800 to 3,199 s each on 16 vCPUs (AMD EPYC, Intel Xeon).", "r²SCAN+rVV10 force constants in VASP, 3 runs (100 atoms): 685 to 1,834 s each on 16 vCPUs (AMD EPYC, Intel Xeon).", "r²SCAN+rVV10 elastic constants in VASP, 6 runs (100 atoms): 928 to 1,884 s each on 16 vCPUs (AMD EPYC).", "HSE06 levels in VASP, 4 runs (100 atoms): 155 to 313 s each on 16 vCPUs (AMD EPYC).", "r²SCAN optical spectrum in VASP, 4 runs (100 atoms): 664 to 777 s each on 16 vCPUs (AMD EPYC).", "r²SCAN response to a field in VASP, with no result: 93 s on 16 vCPUs (Intel Xeon)."]}